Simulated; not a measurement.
{"formula": "HfNi6Si4", "space_group": "P-6m2", "property": "Bader charges", "method": {"name": "r²SCAN, with Bader's analysis of the density", "program": "our DFT code", "known_error": "In our tests on over 100 crystals, our DFT code's and VASP's mean charges of an element differed by 0.01 e in the median, and by about 0.3 e at most, in perchlorates, where our DFT code's match a calculation with all the electrons."}, "notes": ["Sites are numbered by element in the order of the structure's list, and are given only where an element's atoms differ by 0.05 e or more.", "A Bader charge is not an oxidation state: in a salt it's usually smaller, and in an alloy it also counts how the atoms share the space.", "Our own script averages the atoms' charges, and gives any maximum of the density on a bond between two like atoms of a non-metal or metalloid to those atoms.", "Electrons between the atoms, as in an electride, count as an atom's unless the density has a maximum there.", "The values leave out spin–orbit coupling."], "structure": {"cell": {"a": 6.523, "c": 3.567}, "sites": [["Hf", "1a", 0, 0, 0], ["Ni", "3j", 0.5346, 0.4654, 0], ["Ni", "3k", 0.2012, 0.7988, 0.5], ["Si", "1c", "1/3", "2/3", 0], ["Si", "3k", 0.8074, 0.1926, 0.5]], "relaxed_in": "r²SCAN", "starting_structure": "a calculated one from the Alexandria database"}, "values": {"mean_charges_e": {"Hf": 1.76, "Ni": -0.46, "Si": 0.25}, "charges_of_unlike_sites_e": {"Ni1": -0.36, "Ni2": -0.56, "Si1": 0.41, "Si2": 0.2}, "mean_basin_volumes_Å3": {"Hf": 13.2, "Ni": 11.9, "Si": 11.7}}, "ground_state": {"method": "r²SCAN", "program": "our DFT code", "energy_above_hull_meV_per_atom": 0, "magnetic_order": "none"}, "run_times": {"this_property": ["Our DFT code, r²SCAN single point with Bader charges (11 atoms, 896 k-points): 1.7 min on 4 vCPUs (AMD EPYC)."]}}